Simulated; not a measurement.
{"formula": "BaCaTe4", "space_group": "P4/nbm", "property": "point defect", "of": {"defect": "Te vacancy"}, "method": {"name": "r²SCAN+rVV10 supercell at one k-point, searched from several starting structures in PBEsol, corrected for its size, and set against HSE06's band edges", "program": "VASP 6.6.1, with our DFT code for the band edges and the permittivity, and pydefect 0.10.1 for the correction", "known_error": "Seven anion vacancies' levels were 0.6 eV from measured ones on average; formation energies were 0.5 eV off for Schottky and Frenkel pairs, nearly all in halides, and a like calculation of neutral oxygen vacancies was 0.8 eV off."}, "notes": ["Charges from +2 to −2 were calculated, in a supercell of 48 atoms whose images lie 13.0 Å apart. There, at one mean-value k-point, away from Γ, VASP relaxed 16 defect structures with PBEsol, and then, with r²SCAN+rVV10, the best at each charge that the defect held. A relaxation stops, often at its first step in the second functional, once it is predicted to gain under 4 meV more in the first or 8 meV in the second, and that gain is counted. One that runs out of steps may have up to 50 meV left. The size correction (after Kumagai and Oba) uses a static permittivity of 10.6 to 14.0 by axis."], "caution": "Some of these results are doubtful; see the notes after them.", "values": {"host_band_gap_eV": 0.85, "stable_charges": [0], "transition_levels": [], "formation_energy_with_fermi_level_at_valence_band_top_eV": {"0": 0.86, "-1": 1.73, "-2": 3.14}, "formation_energy_with_fermi_level_in_mid_gap_eV": 0.86, "growth_for_these_energies": {"favours_the_defect": "most", "chemical_potentials_from_elements_at_0_K_eV": {"Te": -0.04}, "in_equilibrium_with": ["the phases into which the crystal would decompose, in its place", "solid BaTe₃ from the Materials Project", "solid BaTe₂ from the Materials Project"]}, "opposite_growth": {"chemical_potentials_from_elements_at_0_K_eV": {"Te": 0.0}, "in_equilibrium_with": ["the phases into which the crystal would decompose, in its place", "elemental Te"], "adds_to_formation_energy_eV": 0.04}}, "structure": {"origin_choice": 2, "cell": {"a": 7.005, "c": 8.461}, "sites": [["Ba", "2a", 0.25, 0.25, 0], ["Ca", "2b", 0.25, 0.25, 0.5], ["Te", "8m", 0.1091, 0.8909, 0.2734]], "relaxed_in": "r²SCAN+rVV10", "starting_structure": "a calculated one from the Alexandria database"}, "ground_state": {"method": "r²SCAN+rVV10", "program": "our DFT code", "energy_above_hull_meV_per_atom": 34, "magnetic_order": "none"}, "notes_on_the_results": {"notes": ["Aligned by the mean electrostatic potential, HSE06's valence-band top lies 0.20 eV below r²SCAN+rVV10's, and its conduction-band bottom 0.20 eV above r²SCAN+rVV10's, whose gap is 0.46 eV with the supercell's settings. These values leave out spin–orbit coupling, which narrows the ground state's gap by 0.05 eV. Unless it is said below, a deep level stays put while those edges move, so its depth changes by that edge's shift.", "The defect is neutral at every Fermi level, with no level in the gap. No negative state was found to be stable in the gap (though the crossing (0/−1) lies only 0.02 eV inside the conduction band).", "At a charge of 0, one Te atom nearby moves 1.5 Å, to lie between two empty sites, and then has 2 Te at 3.25 to 3.27 Å and 4 Ba at 3.80 to 3.85 Å.", "These energies put the crystal 34 meV per atom above its competing phases of other formulas, so it is taken as level with them, which narrows the chemical potentials' range or fixes them.", "At a charge of −2, where it isn't stable, the last carriers may be the band's own, which only so small a cell holds near the defect. Only the nearest neighbours are listed, so longer bonds may be left out.", "The remaining notes are on the crystal's structure and ground state.", "In r²SCAN+rVV10, a gap as narrow as this crystal's is often half the real one, or less."]}, "run_times": {"this_property": ["Our DFT code, r²SCAN single point, 2 runs (12 atoms): 8 s (36 k-points) and 15 s (96 k-points) on 4 vCPUs.", "Our DFT code, r²SCAN single point with band energies, 3 runs (12 atoms): from 11 s (54 k-points, bands at 4 k-points) to 2.0 min (64 k-points, bands at 39 k-points) on 4 vCPUs, summing to 2.4 min.", "Our DFT code, HSE06 single point with band energies (12 atoms, 32 k-points, bands at 1 k-point): 91 s on 16 vCPUs (Intel Xeon 6975P-C).", "Our DFT code, r²SCAN DFPT Γ-point phonons, permittivity and Born charges with their ground state (12 atoms, 64 k-points, further k-points of its own for the field's response): 81 s on 16 vCPUs (AMD EPYC).", "pydefect, finite-size charge corrections, 14 runs: 2 s each on 4 vCPUs, summing to 28 s.", "Its runs, timed or not, include those on the perfect crystal, and any on an element, but not those behind its hull of competing phases."]}}